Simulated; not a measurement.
{"formula": "LiU2O6", "space_group": "Pnn2", "property": "Bader charges", "method": {"name": "r²SCAN+U (U = 1 eV on uranium), with Bader's analysis of the density", "program": "our DFT code", "known_error": "In our tests on over 100 crystals, our DFT code's and VASP's mean charges of an element differed by 0.01 e in the median, and by about 0.3 e at most, in perchlorates, where our DFT code's match a calculation with all the electrons."}, "notes": ["Sites are numbered by element in the order of the structure's list, and are given only where an element's atoms differ by 0.05 e or more.", "A Bader charge is not an oxidation state: in a salt it's usually smaller, and in an alloy it also counts how the atoms share the space.", "Our own script averages the atoms' charges, and gives any maximum of the density on a bond between two like atoms of a non-metal or metalloid to those atoms.", "The values leave out spin–orbit coupling.", "The remaining notes are on the crystal's structure and ground state.", "The ground state's moments on uranium are the spins alone, without the orbital moments that spin–orbit coupling brings. The real moments on uranium, and their order, may be quite different, or they may vanish.", "In our tests on UO₂, CeO₂ and CeF₃, the gap in r²SCAN+U was about 1 to 3 eV too narrow (against the measured gaps in Chen and Kaltsoyannis, J. Phys. Chem. C 126, 11426, 2022; Lukens et al., Chemical Science, 2023; and Itoh et al., Journal of Luminescence, 2009).", "With spin–orbit coupling a gap in r²SCAN+U is usually too narrow, so it needn't be nearer the real one than the gap without.", "r²SCAN+U can choose the wrong magnetic order, or give one to a crystal that really has none.", "With a U, an order of the f orbitals can distort a crystal far more than it really does."], "caution": "The crystal's structure or ground state is in some doubt; see the notes after the results.", "structure": {"cell": {"a": 5.111, "b": 5.41, "c": 9.305}, "sites": [["Li", "2a", 0, 0, 0], ["U", "2b", 0, 0.5, 0.1805], ["U", "2b", 0, 0.5, 0.8129], ["O", "4c", 0.1803, 0.3396, 0.0016], ["O", "4c", 0.2285, 0.8162, 0.1713], ["O", "4c", 0.2394, 0.827, 0.8222]], "relaxed_in": "r²SCAN+U (U = 1 eV on uranium)", "starting_structure": "a calculated one from the Alexandria database"}, "values": {"mean_charges_e": {"Li": 0.91, "U": 2.96, "O": -1.14}, "charges_of_unlike_sites_e": {"U1": 3.04, "U2": 2.87}, "mean_basin_volumes_Å3": {"Li": 3.2, "U": 15.2, "O": 15.8}}, "ground_state": {"method": "r²SCAN+U", "program": "our DFT code", "energy_above_hull_meV_per_atom": 69, "magnetic_order": "ferromagnetic", "kind_of_order_is_decided_in_this_method": false}, "notes_on_the_results": {"notes": ["The remaining notes are on the crystal's structure and ground state.", "The crystal's relaxation began in space group Pnnm with 18 atoms in the primitive cell, and didn't keep that symmetry.", "The magnetic order is undecided, since the lowest states are too close to rank with confidence."]}, "run_times": {"this_property": ["Our DFT code, r²SCAN+U single point with Bader charges (18 atoms, 192 k-points, spin-polarised): 2.3 min on 16 vCPUs (Intel Xeon)."]}}